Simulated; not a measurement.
{"formula": "Ti8O15", "space_group": "P-1", "property": "vacancy", "of": {"defect": "O vacancy", "site": ["O", "2i", 0.4292, 0.6519, 0.524], "charge": 0}, "method": {"name": "r²SCAN+U (U = 1.4 eV on Ti) supercell, relaxed in a fixed cell", "program": "dft", "known_error": ""}, "notes": ["It is in an antiferromagnetic supercell of 138 atoms that repeats every 10.3 Å.", "With a U, the energy of elemental O has a shift that is fitted to measured formation enthalpies.", "In the compound the chemical potential of O is at most its element's, and wherever it is lower, the vacancy costs less by as much.", "Only the neutral defect was calculated, though in a crystal with a gap a charged one may cost less.", "An element's sites are numbered in the order in which the structure lists them.", "The remaining notes are on the crystal's structure and ground state.", "r²SCAN+U can choose the wrong magnetic order, or give one to a crystal that really has none.", "A U can give moments to a compound with one d electron that really has none, as it does the metal SrVO₃, and VO₂, whose ions really pair."], "structure": {"cell": {"a": 5.562, "b": 7.135, "c": 13.422, "alpha": 100.69, "beta": 96.26, "gamma": 108.39}, "sites": [["Ti", "2i", 0.0088, 0.3121, 0.3084], ["Ti", "2i", 0.0313, 0.8199, 0.3134], ["Ti", "2i", 0.2697, 0.2775, 0.9519], ["Ti", "2i", 0.274, 0.7748, 0.9489], ["Ti", "2i", 0.327, 0.3924, 0.5628], ["Ti", "2i", 0.3278, 0.894, 0.5682], ["Ti", "2i", 0.3577, 0.5361, 0.1819], ["Ti", "2i", 0.3593, 0.0328, 0.1759], ["O", "2i", 0.0021, 0.6453, 0.8376], ["O", "2i", 0.0482, 0.2802, 0.4455], ["O", "2i", 0.068, 0.858, 0.0514], ["O", "2i", 0.085, 0.4452, 0.653], ["O", "2i", 0.1064, 0.0654, 0.2573], ["O", "2i", 0.2319, 0.1416, 0.611], ["O", "2i", 0.2663, 0.7671, 0.218], ["O", "2i", 0.2829, 0.326, 0.8216], ["O", "2i", 0.3001, 0.9299, 0.4219], ["O", "2i", 0.3073, 0.5495, 0.0258], ["O", "2i", 0.3506, 0.8553, 0.7173], ["O", "2i", 0.3788, 0.4815, 0.3124], ["O", "2i", 0.409, 0.2627, 0.1074], ["O", "2i", 0.4217, 0.0587, 0.9218], ["O", "2i", 0.4292, 0.6519, 0.524]], "relaxed_in": "r²SCAN+U (U = 1.4 eV on Ti)", "starting_structure": "a measured one from the Crystallography Open Database"}, "values": {"formation_energy_with_its_atom_put_in_its_element_eV": 5.29, "element_as": "O₂'s fitted energy", "change_of_net_moment_muB": 2.0}, "ground_state": {"method": "r²SCAN+U", "program": "dft", "energy_above_hull_meV_per_atom": 5, "magnetic_order": "antiferromagnetic", "kind_of_order_is_decided_in_this_method": false}, "notes_on_the_results": {"notes": ["Of the sites that DFT relaxed, the cheapest is O15.", "Relaxing moves the nearest atoms: 3 Ti by 0.32 Å outwards on average.", "The crystal's gap in r²SCAN+U is 0.61 eV, and the vacancy leaves no level deep in it, and no free electrons or holes. Its filled levels lie in the valence band or near it, so any electrons that it frees lie that low, which doesn't rule out a deep donor.", "Taken as a simple anion's, the vacancy frees two electrons. A U can hold them on single atoms, so relaxations were started with them on chosen atoms, and with none chosen. In the lowest, they go mainly to 1 Ti at 2.0 Å, 2 Ti at 3.5 Å, 2 Ti at 4.6 Å, 1 Ti at 5.9 Å and 1 Ti at 6.9 Å from the empty site. The moment within those atoms' spheres is 0.0 to 0.6 μB, against 0.0 to 0.5 in the crystal. Of the three starts, one ended in that state. The start on 1 Ti at 1.9 Å and 1 Ti at 3.6 Å ended with them on 1 Ti at 2.0 Å, 1 Ti at 3.5 Å, 1 Ti at 5.4 Å and 1 Ti at 5.9 Å, 0.12 eV higher. The start with none chosen ended with them on 1 Ti at 2.0 Å, 1 Ti at 3.5 Å, 1 Ti at 5.9 Å and 2 Ti at 6.9 Å, 0.10 eV higher, and with a net moment of 0.0 μB in the cell against the lowest's 2.0. Other placements may be lower.", "The vacancy is set against the supercell relaxed without it, which lies 0.05 eV under the undistorted crystal. A learned potential (PET-OMat) gave DFT its first guesses, and found no other low minimum by pushing the atoms around this vacancy. Also relaxed: O4, 0.13 eV higher (its largest move is Ti's 0.35 Å); O6, 0.21 eV higher (its largest move is Ti's 0.36 Å); O2, 0.31 eV higher (its largest move is Ti's 0.36 Å and its highest filled level lies about 0.2 eV above the valence band); O7, 0.38 eV higher; O11, 0.50 eV higher; O12, 0.53 eV higher; O5, 0.58 eV higher; O10, 0.59 eV higher; O8, 0.64 eV higher; O14, 0.74 eV higher; O9, 0.79 eV higher; O13, 0.87 eV higher. Further sites were relaxed only with that potential, which puts O3 higher, though it can misrank them, but can't rule out O1.", "The remaining notes are on the crystal's structure and ground state.", "Against the structure on which the magnetic orders were first compared, the lowest one's relaxation shifts atoms by up to 0.10 Å."]}, "run_times": {"this_property": ["The learned potential PET-OMat, relaxations of a supercell with a vacancy (137 atoms, 15 defect positions): 7.7 min on 16 vCPUs (AMD EPYC).", "r²SCAN+U relaxation in a fixed cell, 63 runs (8 k-points, spin-polarised): from 7.1 min (137 atoms, 7 steps) to 70 min (137 atoms, 17 steps) on 16 vCPUs, summing to 22 h.", "r²SCAN+U single point, 6 runs (spin-polarised): from 45 s (46 atoms, 24 k-points) to 13 min (137 atoms, 36 k-points) on 16 vCPUs, summing to 59 min.", "r²SCAN+U single point (138 atoms, 36 k-points, spin-polarised): 7.6 min on 32 vCPUs (AMD EPYC).", "Together these used 374 vCPU-hours.", "Its runs, timed or not, include those on the perfect crystal, but not any shared ones behind its element's energy."]}}